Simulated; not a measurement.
{"formula": "W3Se4S2", "space_group": "P-6m2", "property": "point defect", "of": {"defect": "interstitial S"}, "method": {"name": "r²SCAN+rVV10 supercell at one k-point, searched from several starting structures in PBEsol, corrected for its size, and set against HSE06's band edges", "program": "VASP 6.6.1, with our DFT code for the band edges and the permittivity, and pydefect 0.10.1 for the correction"}, "notes": ["Charges from 0 to −2 were calculated, in a supercell of 81 atoms whose images lie 9.8 Å apart. There, at one mean-value k-point, away from Γ, VASP relaxed eleven defect structures with PBEsol, and then, with r²SCAN+rVV10, the best at each charge that the defect held. A relaxation stops, often at its first step in the second functional, once it is predicted to gain under 4 meV more in the first or 8 meV in the second, and that gain is counted. One that runs out of steps may have up to 50 meV left. The size correction (after Kumagai and Oba) uses a static permittivity of 5.3 to 13.9 by axis.", "Each charge's spin was chosen at a k-point that splits degenerate levels, and in PBEsol unless another came close there, so a higher one may be the true one. Only its likeliest places were calculated, so a lower one may have been missed. Only the nearest neighbours are listed, so longer bonds may be left out.", "The remaining notes are on the crystal's structure and ground state.", "With spin–orbit coupling a gap in r²SCAN+rVV10 is usually too narrow, so it needn't be nearer the real one than the gap without."], "caution": "Some of these results are doubtful; see the notes after them.", "structure": {"cell": {"a": 3.253, "c": 20.001}, "sites": [["W", "1a", 0, 0, 0], ["W", "2h", "1/3", "2/3", 0.3197], ["Se", "2g", 0, 0, 0.2356], ["Se", "2g", 0, 0, 0.4038], ["S", "2h", "1/3", "2/3", 0.0768]], "relaxed_in": "r²SCAN+rVV10", "starting_structure": "a calculated one from the Alexandria database"}, "values": {"stable_charges": null, "transition_levels": null, "formation_energy_with_fermi_level_at_valence_band_top_eV": null, "formation_energy_with_fermi_level_in_mid_gap_eV": null}, "ground_state": {"method": "r²SCAN+rVV10", "program": "our DFT code", "energy_above_hull_meV_per_atom": 21, "magnetic_order": "none"}, "notes_on_the_results": {"notes": ["The band edges are HSE06's, by our DFT code, 1.1 eV apart. Aligned by the mean electrostatic potential, HSE06's valence-band top lies 0.21 eV below r²SCAN+rVV10's, and its conduction-band bottom 0.10 eV above r²SCAN+rVV10's, whose gap is 0.77 eV with the supercell's settings. These values leave out spin–orbit coupling, which narrows the ground state's gap by 0.14 eV. Unless it is said below, a deep level stays put while those edges move, so its depth changes by that edge's shift.", "The defect's levels aren't settled, since at a charge of 0 the whole cell rearranged. Started from the same rearrangement, the perfect supercell falls by 0.14 eV in PBEsol, so at the search's rough settings the crystal itself isn't stable.", "The study goes on without counting those runs of the defect, so none of the numbers below is settled. As the Fermi level rises through the gap, the defect's charge goes from 0 to −2. (0/−2) lies 0.81 eV above the valence-band top and 0.27 eV below the conduction-band bottom. It takes more than one electron at once, but there the charge −1 lies 0.05 eV higher, so near that a negative U isn't shown.", "At a charge of −2, it has 6 Se at 2.78 Å. At a charge of 0, with two unpaired electrons and 38% of the atoms' spin on one S, it has 4 Se at 2.63 to 2.67 Å.", "Formation energy, not settled: 3.29 eV with the Fermi level in mid-gap (3.29 eV at the valence-band top and 2.75 eV at the conduction-band bottom), under the conditions of growth that favour the defect most, with a chemical potential, counted from the element at 0 K, of −0.45 eV for S, in equilibrium with elemental Se, solid WS₂ from the Materials Project and solid WSe₂ from the Materials Project. Under the conditions that favour it least, it costs 0.92 eV more. These energies put the crystal 21 meV per atom above its competing phases of other formulas, which is within the functional's error, so it is taken as level with them, which narrows the chemical potentials' range or fixes them.", "At a charge of −2 the defect can capture a hole from the valence-band top, which frees 0.76 eV. Its luminescence isn't settled, since its levels aren't, so these numbers are only for information. The atoms then move, by 0.8 amu^½ Å in mass-weighted distance, and give 0.02 eV to phonons, so the emission peaks at 0.74 eV. They relax too little within the cell for the phonons' energy to be told from noise, but by a classical estimate the band is 0.08 eV wide at half its height at 300 K. As it came, that energy is 25 meV, for a Huang–Rhys factor of 0.8, which is only for information. The two states' parabolas cross 6.7 eV up, which is the classical barrier to capture without light. Any error in HSE06's gap passes into these energies. This capture is at the level (−1/−2), 0.76 eV above the valence-band top and 0.32 eV below the conduction-band bottom. That isn't among the levels above, since the state at a charge of −1 misses being stable by 0.05 eV where it comes nearest. In that state, with one unpaired electron and 32% of the atoms' spin on one S, it has 6 Se at 2.79 Å.", "At a charge of 0 at least one starting structure didn't settle, or rearranged the whole cell, and is left out. The spin isn't settled, since with no unpaired electrons the charge of 0 lies only about 0.01 eV higher than with two. No run was made at a positive charge, since the search stops where PBEsol shows no level of the defect's own for more holes, so such a state isn't ruled out. That near the conduction-band bottom, and at so high a charge, (0/−2) may not lie in the gap at all, given the error of the correction for the cell's size. Not every starting structure settled in the search for a distortion that traps a hole at a charge of −2, so a lower state at a charge of −1 may have been missed.", "These further numbers aren't settled. Another state at a charge of 0 isn't counted, since the whole cell rearranged. If it is counted, then by r²SCAN+rVV10's own states, at 0, −1 and −2, the charge is 0 throughout the gap. A rearranged cell's energy may include the 0.14 eV that the perfect supercell gains too. The formation energy in mid-gap is then 2.14 eV, under the conditions of growth that favour the defect most.", "The remaining notes are on the crystal's structure and ground state.", "At its size, the gap in r²SCAN+rVV10 is typically 20 to 40% too narrow, by our tests, and can be under half the real one."], "on_the_method": {"known_error": "This sort of defect wasn't checked systematically, but donors' levels deeper than 0.1 eV were 0.4 eV from measured ones on average, and anion vacancies' 0.6 eV; formation energies were 0.5 eV off for Schottky and Frenkel pairs, nearly all in halides, and a like calculation of neutral oxygen vacancies was 0.8 eV off."}}, "run_times": {"this_property": ["Our DFT code, r²SCAN single point, 2 runs (9 atoms): 12 s (98 k-points) and 19 s (288 k-points) on 4 vCPUs (AMD EPYC).", "Our DFT code, r²SCAN single point with band energies, 3 runs (9 atoms, 200 k-points): from 18 s (bands at 6 k-points) to 24 s (bands at 79 k-points) on 4 vCPUs (AMD EPYC), summing to 65 s.", "Our DFT code, HSE06 single point with band energies (9 atoms, 128 k-points, bands at 3 k-points): 1.8 min on 16 vCPUs (Intel Xeon).", "Our DFT code, HSE06 single point (9 atoms, 128 k-points): 55 s on 16 vCPUs (Intel Xeon).", "Our DFT code, r²SCAN single point with band energies (9 atoms, 162 k-points, bands at 4 k-points): 13 s on 4 vCPUs (Intel Xeon).", "Our DFT code, r²SCAN DFPT Γ-point phonons, permittivity and Born charges with their ground state (9 atoms, 200 k-points, further k-points of its own for the field's response): 65 s on 16 vCPUs (Intel Xeon).", "pydefect, finite-size charge corrections, 8 runs: 2 to 3 s each on 4 vCPUs, summing to 19 s.", "Its runs, timed or not, include those on the perfect crystal, and any on an element, but not those behind its hull of competing phases."]}}